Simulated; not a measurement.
{"formula": "HfFe3Ge2", "space_group": "P6_3/mmc", "property": "magnetic ground state among collinear orders", "method": {"name": "r²SCAN", "program": "dft", "known_error": "On metals of V to Ni other than oxides and halides in our tests, it told rightly whether a magnet has a net moment or is an antiferromagnet in 82 of 96, made strong magnets' net moments 14% too large on average, and gave moments to 13 of 22 that have no magnetic order. Its competing phases and elements may have used any of our builds. Put on one zero, their energies agreed within 0.13 meV per atom in nine of ten, but about one magnetic run in fifty ended in another state."}, "notes": ["The moments are spins alone, and a site's is that within a sphere whose radius is about 0.4 of its atom's shortest bond.", "A label such as Fe1 counts that element's sites, in the structure's order.", "The values with spin–orbit coupling rest on a further run, with no atom moved and the spins started along c. All the others leave it out.", "r²SCAN puts the magnetic metals Cr, Fe and Co too low in energy beside many of their compounds, so one that has been made can seem unstable, most of all where that element is among its competing phases.", "Plain r²SCAN's moments in the antiferromagnetic metals that we tested were about right where the measured ones are large, but 1 to 2 μB too high where those are about 2 μB or less. Plain r²SCAN also gives moments, small or large, to many metals that have no magnetic order."], "caution": "Some of these results are doubtful; see the notes after them.", "values": {"magnetic_order": "antiferromagnetic", "kind_of_order_is_decided_in_this_method": true, "net_moment_μB_per_formula_unit": 0.0, "site_moments_μB": {"Fe1": [2.8, -2.8], "Fe2": [2.2, -2.2], "Ge": [0.03, -0.03]}, "with_spin_orbit": {"sizes_of_spin_moments_μB": {"Fe": {"from": 2.2, "to": 2.81}}}, "without_it_on_the_same_k_points": {"sizes_of_spin_moments_μB": {"Fe": {"from": 2.21, "to": 2.81}}}, "list_of_orders": [{"order": "the ground state's order (spins opposed in none of the Fe1–Fe2 pairs at 2.49 Å, all of the Fe2–Fe2 pairs at 4.30 Å and all of the Fe1–Fe2 pairs at 5.73 Å)", "energy_meV_per_magnetic_atom": -46}, {"order": "parallel spins", "energy_meV_per_magnetic_atom": 0}, {"order": "spins opposed in 1/4 of the Fe1–Fe2 pairs at 2.49 Å, half of the Fe2–Fe2 pairs at 4.30 Å and 1/4 of the Fe1–Fe2 pairs at 5.73 Å", "energy_meV_per_magnetic_atom": 56}, {"order": "spins opposed in all of the Fe1–Fe2 pairs at 2.49 Å, all of the Fe2–Fe2 pairs at 4.30 Å and none of the Fe1–Fe2 pairs at 5.73 Å", "energy_meV_per_magnetic_atom": 320}]}, "structure": {"cell": {"a": 3.996, "c": 12.437}, "sites": [["Hf", "2b", 0, 0, 0.25], ["Fe", "2a", 0, 0, 0], ["Fe", "4f", "1/3", "2/3", 0.0764], ["Ge", "4f", "1/3", "2/3", 0.6226]], "relaxed_in": "r²SCAN", "starting_structure": "a calculated one from the Alexandria database"}, "ground_state": {"method": "r²SCAN", "program": "dft", "energy_above_hull_meV_per_atom": 72}, "notes_on_the_results": {"notes": ["By their coarse meshes of k-points, the list's energies can be several meV off.", "Spins are parallel out to 4.00 Å, and opposed in all of the Fe2–Fe2 pairs at 4.32 Å and in none of the Fe1–Fe2 pairs at 4.71 Å. The spins form (001) layers 0.9 to 4.3 Å apart, three up and three down.", "This is the lowest state found from 24 collinear starts. The list's distances and energies, per Fe, are from rougher runs with fewer k-points, on the structure relaxed from parallel spins. With the two compared states relaxed and with the full k-points, this state lies 46 meV per Fe below parallel spins. The list leaves out further states, from +56 up."]}}